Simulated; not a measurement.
{"formula": "CoNi", "space_group": "Pmmn", "property": "magnetic moments under pressure", "method": {"name": "r²SCAN, from cells of slightly less and more volume with the shape and atoms relaxed, at 0 K", "program": "dft", "known_error": "In our tests of r²SCAN on three strongly magnetic metals, the net moment's fall with pressure was within 12% of the measured one in two of them, but three times too small in YFe₂, and in 29 crystals whose d ln m/d ln V was 1 or more, another meta-GGA found no magnetic order in half, and typically differed by a factor of two in the rest."}, "notes": ["The remaining notes are on the crystal's structure and ground state.", "r²SCAN puts the magnetic metals Cr, Fe and Co too low in energy beside many of their compounds, so one that has been made can seem unstable, most of all where that element is among its competing phases.", "r²SCAN can give a metal moments that are too large, or that the real one lacks, and can choose the wrong order."], "structure": {"origin_choice": 2, "cell": {"a": 2.462, "b": 3.977, "c": 4.325}, "sites": [["Co", "2a", 0.25, 0.25, 0.087], ["Ni", "2b", 0.25, 0.75, 0.4179]], "relaxed_in": "r²SCAN", "starting_structure": "a calculated one from the Alexandria database"}, "values": {"log_moment_slope_with_log_volume": 0.57, "hydrostatic_bulk_modulus_GPa": 223}, "ground_state": {"method": "r²SCAN", "program": "dft", "energy_above_hull_meV_per_atom": 35, "magnetic_order": "ferromagnetic"}, "notes_on_the_results": {"notes": ["With 2% less and more volume (steps of 0.02 in ln V), and the shape and atoms relaxed, in the same magnetic order, the pressure changes by +4.67 and −4.25 GPa, which is a bulk modulus of 223 GPa. Each 1% of volume changes a by 0.35%, b by 0.30% and c by 0.35%.", "The integral of the spin density's size, which is 1.53 μB per atom, changes by −1.14% when squeezed and by +1.14% when stretched, so d ln m/d ln V is 0.57. The net moment changes by −0.026 and +0.026 μB per formula unit.", "The remaining notes are on the crystal's structure and ground state.", "The crystal lies 35 meV per atom above another structure of this formula, one from our own calculations in space group Pmma."]}, "run_times": {"this_property": ["r²SCAN relaxation in a fixed cell, 8 runs (4 atoms, 4,752 k-points, spin-polarised): from 10 s (1 step) to 82 s (3 steps) on 16 vCPUs, summing to 5.1 min."]}}